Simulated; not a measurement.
{"formula": "Co12Zn2P7", "space_group": "P-6", "property": "plasma frequency and Fermi velocity", "method": {"name": "r²SCAN", "program": "The DFT code and BoltzTraP2 26.3.1", "known_error": "In our tests on 28 metals, its plasma frequencies missed the measured ones by 13% in the median and were mostly too high, most of all in the magnets Fe and FeSn, at 1.7 and 2.6 times the measured."}, "notes": ["BoltzTraP2 interpolated the bands from 132 irreducible k-points. The sums over the Fermi surface are at 300 K, without spin–orbit coupling. The plasma frequency is Drude's, unscreened. All electrons are taken to have one mean free path λ, which isn't calculated. Correlations that make electrons heavier are left out.", "These are the figures of the magnetic order that is given, and can change much with that order.", "The remaining notes are on the crystal's structure and ground state.", "r²SCAN puts the magnetic metals Cr, Fe and Co too low in energy beside many of their compounds, so one that has been made can seem unstable, most of all where that element is among its competing phases.", "r²SCAN can give a metal moments that are too large, or that the real one lacks, and can choose the wrong order."], "caution": "The crystal's structure or ground state is in some doubt; see the notes after the results.", "values": {"plasma_frequency_eV": 1.66, "rms_fermi_velocity_1e5_m_per_s": 1.8, "resistivity_times_mean_free_path_1e-16_ohm_m2": 37.8, "lowest_plasma_frequency_eV": 1.48, "highest_plasma_frequency_eV": 1.98, "resistivity_times_mean_free_path_along_best_axis_1e-16_ohm_m2": 24.4, "resistivity_times_mean_free_path_along_worst_axis_1e-16_ohm_m2": 52.3, "spin_polarisation_of_current_percent": 51}, "structure": {"cell": {"a": 8.967, "c": 3.339}, "sites": [["Co", "3j", 0.1164, 0.4105, 0], ["Co", "3j", 0.3951, 0.2097, 0], ["Co", "3k", 0.044, 0.782, 0.5], ["Co", "3k", 0.5345, 0.0914, 0.5], ["Zn", "1a", 0, 0, 0], ["Zn", "1d", "1/3", "2/3", 0.5], ["P", "1e", "2/3", "1/3", 0], ["P", "3j", 0.0708, 0.6272, 0], ["P", "3k", 0.2619, 0.0369, 0.5]], "relaxed_in": "r²SCAN", "starting_structure": "a guess, made by putting other elements into another crystal's structure, and relaxing or resizing it with learned potentials"}, "ground_state": {"method": "r²SCAN", "program": "dft", "energy_above_hull_meV_per_atom": 42, "magnetic_order": "ferromagnetic", "kind_of_order_is_decided_in_this_method": false}, "notes_on_the_results": {"notes": ["The plasma frequency is 1.48 eV in the ab plane and 1.98 along c, with a root mean square of 1.66.", "The resistivity times λ is 52.3 × 10⁻¹⁶ Ω m² in the ab plane and 24.4 along c, with a harmonic mean of 37.8.", "The mean plasma frequency is 1.44 eV for the majority spin and 0.82 eV for the minority spin, which add in squares. In these sums the two spins have 0.18 and 0.18 states per eV and atom, with root-mean-square velocities of 2.22 and 1.26 × 10⁵ m/s. With one relaxation time, the current's spin polarisation is 51%, in favour of the majority spin.", "The remaining notes are on the crystal's structure and ground state.", "The magnetic order is undecided, since the lowest states are too close to rank with confidence."]}, "run_times": {"this_property": ["r²SCAN single point with band energies, 3 runs (21 atoms, 540 k-points, spin-polarised): from 69 s (bands at 48 k-points) to 5.0 min (bands at 320 k-points) on 16 vCPUs (Intel Xeon), summing to 8.8 min.", "BoltzTraP2, band interpolation and Boltzmann transport, 2 runs (21 atoms, 16 bands): 6 s (132 irreducible k-points) and 7 s (48 irreducible k-points) on 4 vCPUs (AMD EPYC).", "Together these used 2.4 vCPU-hours."]}}